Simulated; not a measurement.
{"material": "amorphous Si₅₆Ge₂₄Mg₂₀ oxide", "nominal_atomic_percent": {"Ge": 8.57, "Mg": 7.14, "O": 64.29, "Si": 20.0}, "how_its_cells_were_made": "The learned potential PET-MAD-S 1.6 cooled 6 melts of about 100 atoms (starting temperature 3800 to 4300 K) at 83 to 94 K/ps, with its pressure corrected to DFT's, to 45% of their starting temperature, and then to 300 K in a few ps. VASP, in r²SCAN+rVV10 without spin, then relaxed each glass's atoms and volume at 0 K. Springs kept the hot anions from pairing. So fast a quench leaves more disorder than a real glass has, and the composition may really crystallise or unmix.", "cells": 6, "density": {"method": "The volume that VASP's r²SCAN+rVV10 gave after the learned potential's quench.", "known_error": "It was 4% from the measured density (root mean square) in 45 oxide glasses and dense films.", "g_per_cm3": 2.88}, "thermal_conductivity": {"method": "Calculated by the harmonic theory of Allen and Feldman, in r²SCAN+rVV10 without spin, by our plane-wave PAW DFT code. That relaxed each cell's atoms again at its volume, to 0.003 eV/Å, and found its force constants by perturbation theory, at 500 eV and Γ. They were interpolated to 4×4×4 wavevectors, with the long-ranged forces of the Born charges. A mode's diffusivity sums its couplings to the others by the heat flux, and we gave that sum's delta function a Gaussian's standard deviation of 1.3 to 1.4 meV, which is four spacings of the lower half of the modes. The modes have Bose–Einstein statistics, and the structure is frozen at every temperature. Anharmonicity, the long free paths of sound waves, any electrons' heat and a film's interfaces are left out.", "known_error": "It usually reads low, and it failed its check on films. For about 55 bulk oxide glasses at room temperature, it gave a median 0.8 of the measured value, and 0.65 to 1.1 for eight in ten. About a quarter of those were measured as diffusivities, which we multiplied by our own heat capacities. For 19 oxide and nitride films the median was 0.8 too, but that range was 0.5 to 1.6, and it predicted the changes between one laboratory's films no better than assuming none. In–Zn and In–Ga–Zn oxides read 0.45 to 0.75, and no oxide of Hf or Zr could be checked. Other temperatures are nearly unchecked, and the cold values can be much lower still, as Si₃N₄'s was at 100 K.", "numerical_tests": "In tests on three to fourteen oxide cells each, other k-points, a higher cutoff or HSE06 moved the value at 300 K by under 2%. Twice the atoms moved Al₂O₃'s by 2%, and SiO₂'s by −1 ± 8%. VASP's force constants, with our own sum, agreed within 3% in two cells.", "at_300_k_w_per_m_k": 0.818, "its_standard_error_over_the_cells": 0.03, "by_cell_at_300_k_w_per_m_k": {"1": 0.731, "2": 0.883, "3": 0.812, "4": 0.913, "5": 0.773, "6": 0.795}, "thermal_diffusivity_at_300_k_mm2_per_s": 0.424, "by_temperature_w_per_m_k": {"100 K": 0.442, "150 K": 0.597, "200 K": 0.698, "250 K": 0.767, "300 K": 0.818, "400 K": 0.886, "500 K": 0.928, "600 K": 0.955}}, "minimum_thermal_conductivity": {"method": "Cahill and Pohl's formula, for comparison, with the speeds of sound from Voigt's averages of VASP's r²SCAN+rVV10 elastic constants. For those a learned potential proposed how the ions follow a strain.", "known_error": "For about 75 oxides and nitrides, the value at 300 K was a median 1.0 times the measured one, and 0.7 to 1.6 for eight in ten. Such cells' Young's moduli average about a fifth under the measured ones, so the speeds are probably a tenth low.", "longitudinal_and_transverse_speeds_km_per_s": [5.35, 3.12], "at_300_k_w_per_m_k": 0.99, "at_high_temperature_w_per_m_k": 1.1}, "thermodynamics": {"method": "Our harmonic sums over the same r²SCAN+rVV10 modes of our DFT code, at constant volume.", "known_error": "They weren't checked against measurements. They leave out anharmonicity, expansion, the glass transition and the configurational entropy.", "heat_capacity_j_per_g_k": {"100 K": 0.252, "150 K": 0.391, "200 K": 0.503, "250 K": 0.595, "300 K": 0.67, "400 K": 0.78, "500 K": 0.852, "600 K": 0.9}, "vibrational_entropy_at_300_k_j_per_k_and_mole_of_atoms": 15.7, "zero_point_energy_mev_per_atom": 93.3}, "vibrations": {"method": "Our sums over the same harmonic r²SCAN+rVV10 modes and Allen–Feldman diffusivities of our DFT code, with the cells pooled. A participation ratio is 1 where all atoms share a mode's energy equally.", "known_error": "They weren't checked against measurements. In four cells of various glasses, VASP's wavenumbers agreed within about 5 cm⁻¹ (root mean square). So small a cell describes the lowest band poorly, and overstates a localised mode's participation ratio.", "columns": ["per cent of the modes", "their mean diffusivity in mm²/s", "per cent of the conductivity at 300 K", "their mean participation ratio at Γ", "per cent of the infrared intensity at Γ, by the Born charges of every cell"], "by_wavenumber_per_cm": {"0 to 100": [6.7, 0.839, 20.3, 0.41, 0.3], "100 to 200": [13.4, 0.636, 30.2, 0.46, 1.2], "200 to 300": [14.4, 0.462, 21.9, 0.44, 4.0], "300 to 400": [13.2, 0.334, 13.0, 0.44, 7.0], "400 to 500": [11.2, 0.24, 6.9, 0.37, 8.8], "500 to 600": [7.5, 0.191, 3.1, 0.27, 6.4], "600 to 700": [5.9, 0.138, 1.4, 0.23, 4.5], "700 to 800": [5.5, 0.126, 1.0, 0.18, 6.0], "800 to 900": [4.4, 0.072, 0.4, 0.09, 8.1], "900 to 1000": [5.4, 0.129, 0.6, 0.11, 21.7], "1000 to 1100": [6.7, 0.188, 0.8, 0.16, 19.3], "1100 to 1200": [4.7, 0.223, 0.5, 0.13, 10.7], "1200 to 1300": [0.8, 0.142, 0.0, 0.05, 2.1]}}, "dielectric_response": {"method": "Perturbation theory in r²SCAN+rVV10 by our DFT code, on a shifted 2×2×2 mesh, with the ions' part from the harmonic modes at Γ. One soft mode can dominate that part in a cell, so these are medians over every cell.", "known_error": "These weren't themselves checked against measurements. In 356 oxide cells both constants were a median 2% above those of a method in VASP, whose static constant erred by about 25% against measured oxides. That one was 1.6 to 1.8 times too high for five of nine films with much La or Zr, and only 0.4 to 0.6 of the four highest measured constants, those of Nb₂O₅, SrTa₂O₆, LaLuO₃ and a bismuth borate.", "electronic_dielectric_constant": 2.44, "static_dielectric_constant": 5.55, "mean_born_charges_e": {"Ge": 3.23, "Mg": 2.03, "O": -1.65, "Si": 3.21}}, "run_times": ["r²SCAN+rVV10 relaxation, perturbation theory with a field and Allen–Feldman sums in our DFT code, 6 runs (98 to 101 atoms): 390 to 499 s each on 16 vCPUs (AMD EPYC)."]}